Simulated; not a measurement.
{"property": "adsorption energy", "adsorbate": "SiH3(NMe2)", "adsorbate_name": "(dimethylamino)silane", "adsorbate_formula": "C2H9NSi", "surface": "bare Ru(10-10)", "definition": "The energy of the slab with one adsorbate, less those of the relaxed clean slab and the free adsorbate, so that a negative one means binding. It has no zero-point, thermal or spin–orbit term.", "method": "Plane-wave PAW DFT, with a dipole correction and Gaussian smearing of 0.2 eV, extrapolated to none. r²SCAN+rVV10 relaxed the slabs at a cutoff of 570 eV with a Γ-centred 3×3 mesh. rev-vdW-DF2 and vdW-DF2 each relaxed the lowest structure and its references again, with no search of its own (so a looser form may be lower in it) and with the slab scaled to its own lattice, at 510 eV (570 for vdW-DF2). The free adsorbate is in a box, at Γ with 0.01 eV of smearing, relaxed from a conformer that the learned potential OrbMol chose. The DFT code's cutoffs are the middle of a smooth edge, and its single points have its search for lower electronic states. The slab's runs have no spin, though r²SCAN+rVV10 would lower the clean one's free energy at this smearing by 0.22 eV by making it magnetic, which is probably an artefact.", "slab": "The slab was cut from the bulk crystal, with 8 atomic layers. The lowest 4 are held at the bulk's places. Its cell has 64 Ru, and one adsorbate on one side, which is 1.09 per nm².", "search": "The learned potential PET-MAD with D3 and another learned potential proposed poses from 240 starts and 48 further moves. DFT took a few steps in 14 trials, and went on to relax 8. The search was for the whole molecule, and didn't look for its reactions, whose products may lie much lower. Starts were put in contact, so a barrier may lie between the gas and a structure here.", "known_errors": "Against 21 measured energies of atoms, CH₃, CO and NO on late transition metals, most at a higher coverage than ours, r²SCAN+rVV10 failed our check. It missed them by 0.55 eV on average (23% of their mean), always binding too strongly, and changes between like cases by 0.14 eV (38%). The other methods' errors in the energies were 20% in rev-vdW-DF2, 8% in vdW-DF2 and 8% in RPBE. For CO and NO alone r²SCAN+rVV10's error was 51%, and it put CO on another site on 4 of 5 metals where it is measured on top. None of those adsorbates had Si. Against the RPA on its own structures, on Cu, Ru, Mo and TiN, r²SCAN+rVV10 bound molecules more strongly by 0.42 eV on average (44%, in 38 cases), and atoms and radicals by 0.45 eV (12%, in 17). rev-vdW-DF2 did so by 21% and 13%. In 70 random cases, two searches that were at least as thorough as this one differed by over 0.05 eV in five (by up to 1.2 eV, or about 50%), and in a sixth only one of them found a minimum with the molecule whole. So a lower structure is missed in a few per cent or more. In 25 cases, 1.3 to 2 times the area moved the energy by 0.02 eV on average (1%), and 0.19 at most. On ten metallic faces two more held layers moved CO's and O's energies by 0.06 eV on average (2%), and by 0.13 at most.", "outcome": "No start stayed whole when DFT relaxed it, even one that began with no bond to the surface, so there is no value for the whole adsorbate. The rest is for the lowest product of those starts or of the same at other sites, which needn't be the lowest that there is.", "energy_of_that_product_eV": {"r²SCAN+rVV10": -4.75, "rev-vdW-DF2": -4.31, "vdW-DF2": -2.5}, "agreement": "The 3 functionals agree on the sign. They span 2.25 eV, or 47% of r²SCAN+rVV10's value.", "in_r²SCAN+rVV10": {"geometry": {"about": "A bond here is a distance within 0.4 Å of the sum of two covalent radii, or 0.3 Å with H.", "binding": "It is split into C2H6NSi (bonded to the surface's Ru) and 3 × H (bonded to the surface's Ru). Within the adsorbate 3 Si–H bonds opened.", "bonds_to_the_surface": {"adsorbate Si (which had bonds to 3 H and 1 N) to surface Ru": {"ang": [2.44, 2.44, 2.44, 2.46], "bond_index_ICOBI": [0.54, 0.53, 0.41, 0.39]}, "adsorbate H (which had bonds to 1 Si) to surface Ru": {"ang": [1.82, 1.83, 1.85, 1.87, 1.87, 1.88, 2.01, 2.07], "bond_index_ICOBI": [0.28, 0.28, 0.26, 0.26, 0.25, 0.24, 0.17, 0.15]}}, "height_of_its_lowest_Si_over_the_outermost_Ru_ang": 1.28, "its_most_changed_bonds_free_and_adsorbed_ang": {"Si–N": [[1.717, 1.697]]}, "largest_move_in_the_slab_but_for_H_ang": {"Ru": 0.09}, "shortest_distance_to_its_periodic_images_ang": 3.68}, "rVV10's_term_within_the_whole_eV": -0.54, "bader_charges_e": {"net_on_the_adsorbate's_atoms": -0.32, "at_its_closest_bonds_before_and_after": {"adsorbate Si (which had bonds to 3 H and 1 N)": [2.9, 1.26], "adsorbate H (which had bonds to 1 Si)": [-0.71, -0.27], "surface Ru": [-0.06, -0.02]}}, "dipole_of_the_free_adsorbate_debye": 1.03, "work_function_clean_and_covered_eV": [4.83, 4.22], "d_band_centre_of_the_clean_site_from_the_fermi_level_eV": {"Ru": -1.62}, "other_relaxed_structures": [{"binding": "It is split into C2H6NSi (bonded to the surface's Ru) and 3 × H (bonded to the surface's Ru). Within the adsorbate 3 Si–H bonds opened.", "energy_from_the_same_zero_eV": -4.42}], "structure": {"about": "In Å, from the slab's nearest atom, with z along the outward normal.", "cell_ang": [[10.788, 0.0, 0.0], [-5.394, 8.504, 0.0], [0.0, 0.0, 29.0]], "adsorbate": ["Si 0.02 2.10 1.22", "H -1.34 5.13 0.84", "H 1.34 -0.89 0.87", "H -1.34 -0.89 0.88", "C -0.01 0.95 3.75", "N 0.03 2.14 2.92", "C 0.08 3.38 3.68", "H -0.89 0.96 4.40", "H 0.88 0.89 4.38", "H -0.05 0.06 3.12", "H -0.80 3.49 4.32", "H 0.97 3.40 4.32", "H 0.12 4.24 3.00"], "nearest_atoms_of_the_slab": ["Ru 0.00 0.00 0.00", "Ru -0.01 4.20 -0.04", "Ru 2.71 -0.03 -0.05", "Ru -2.72 -0.04 -0.05", "Ru -2.71 4.21 -0.05", "Ru -1.34 6.35 -0.76", "Ru 1.34 -2.16 -0.76", "Ru -1.35 -2.16 -0.76", "Ru 1.42 2.10 -0.78", "Ru -1.42 2.09 -0.78", "Ru -1.36 4.21 -2.29", "Ru 1.37 -0.03 -2.30", "Ru -1.37 -0.03 -2.30", "Ru 1.34 6.33 -0.76", "Ru 2.71 4.24 -0.08", "Ru 0.01 8.47 -0.09", "Ru -0.01 -4.29 -0.09"]}}, "as_the_other_functionals_relaxed_it": {"rev-vdW-DF2": {"lattice_longer_by_percent": 0.5, "bond_from_its_Si_to_Ru_ang": 2.45}, "vdW-DF2": {"lattice_longer_by_percent": 3.6, "bond_from_its_Si_to_Ru_ang": 2.49}}, "orbital_levels_from_the_vacuum_eV": {"about": "An empty level within 1.2 eV of the vacuum is left out.", "r²SCAN+rVV10": {"free_adsorbate": {"highest_filled": -5.36}}}, "runs_below": "They are those on the slab with its adsorbate, and any that ran out of memory. The references' had like inputs, and are left out with their warnings. The first steps were stopped after six on purpose, which the DFT code can call a failure.", "run_times": ["relaxations with a learned potential, and not DFT (77 atoms): 35 s on one shared H100.", "search for poses with the learned potential PET-MAD-S 1.6.0 and D3 (77 atoms): 646 s on 16 vCPUs (Intel Xeon).", "r²SCAN+rVV10 first steps from several poses in the DFT code, 4 runs (77 atoms): 1,783 to 3,134 s each on 8 vCPUs (Intel Xeon).", "r²SCAN+rVV10 relaxation, 8 runs (77 atoms): 2,086 to 5,159 s each on 8 vCPUs (Intel Xeon).", "run in the DFT code that needed more memory: 1,045 s on 8 vCPUs (Intel Xeon).", "r²SCAN+rVV10 single point (77 atoms): 394 s on 16 vCPUs (AMD EPYC).", "r²SCAN+rVV10 single point (77 atoms): 894 s on 8 vCPUs (Intel Xeon).", "rev-vdW-DF2 relaxation (77 atoms): 560 s on 8 vCPUs (Intel Xeon).", "rev-vdW-DF2 single point (77 atoms): 211 s on 8 vCPUs (Intel Xeon).", "vdW-DF2 relaxation (77 atoms): 1,687 s on 8 vCPUs (Intel Xeon).", "vdW-DF2 single point (77 atoms): 386 s on 8 vCPUs (Intel Xeon)."]}